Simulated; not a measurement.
{"formula": "Rh3Bi2As2", "space_group": "P2_1/c", "property": "relaxed structure and formation energy", "method": {"name": "r²SCAN", "program": "dft", "known_error": "On compounds other than oxides and halides in our tests, it missed measured formation enthalpies by 0.06 eV per atom and volumes by 1.6% on average. Its competing phases and elements may have used any of our builds. Put on one zero, their energies agreed within 0.13 meV per atom in nine of ten, but about one magnetic run in fifty ended in another state."}, "notes": ["A learned potential took the relaxation's first steps, and DFT finished it. No distortion of lower symmetry was looked for, except any that an order of spins or orbitals brings, so the crystal may be unstable against one.", "The values with spin–orbit coupling rest on a further run, with no atom moved. All the others leave it out. In our tests on four compounds of Pb, formation energies lay 0.12 eV per atom below measured enthalpies on average without the coupling, and 0.03 below with it.", "The hull is built from a list of measured and predicted phases of these elements, in the same method. Most of those were relaxed by a learned potential and then loosely by DFT, which in a few left the potential's cell as it was.", "In our tests the cohesive energies of 22 transition metals missed by 0.4 eV per atom on average, and a compound carries its elements' errors in proportion.", "Without spin–orbit coupling, which lowers free atoms of Tl, Pb, Bi and Po, the cohesive energy is too high.", "The states at the Fermi level are averaged over about 0.1 eV.", "A label such as Rh1 counts that element's sites, in the structure's order.", "The formation energy is relative to fcc Rh, rhombohedral Bi and black As (not its usual form).", "Our list of phases has no other structure of this formula, so none was compared."], "values": {"formation_energy_eV_per_atom": -0.336, "energy_above_hull_meV_per_atom": 81, "cohesive_energy_eV_per_atom": 4.14, "band_gap_eV": 0.0, "states_at_fermi_level_per_eV_per_atom": 0.61, "unenhanced_sommerfeld_coefficient_mJ_per_K2_per_mol_of_atoms": 1.44, "density_g_per_cm3": 10.28, "volume_Å3_per_atom": 20.22, "magnetic_order": "none", "formation_energy_with_spin_orbit_eV_per_atom": -0.302, "band_gap_with_spin_orbit_eV": 0.0, "states_at_fermi_level_with_spin_orbit_per_eV_per_atom": 0.62, "dimensions_of_bonding": 3, "is_polar": false, "nearest_neighbours_Å": {"Rh–As": 2.42, "Rh–Bi": 2.71}, "neighbours": {"Rh1": "2 As at 2.45 Å (180° apart), 4 Bi (2 at 2.71 and 2 at 2.73 Å) and 2 Rh at 2.90 Å", "Rh2": "3 As (1 at 2.42 and 2 at 2.43 Å), 3 Bi (1 at 2.79, 1 at 2.92 and 1 at 3.01 Å) and 2 Rh at 2.90 and 2.91 Å", "Bi": "5 Rh at 2.71 to 3.01 Å, 3 As (1 at 3.35, 1 at 3.48 and 1 at 3.51 Å) and 1 Bi at 3.42 Å [1 more As at 3.69 Å]", "As": "4 Rh (1 at 2.42, 2 at 2.43 and 1 at 2.45 Å) and 3 Bi (1 at 3.35, 1 at 3.48 and 1 at 3.51 Å)"}, "lowest_mixture_of_other_formulas": [{"formula": "RhBiAs", "space_group": "P2_1/c", "share_of_atoms": 0.571, "formation_energy_eV_per_atom": -0.413, "structure_is_by_analogy": true}, {"formula": "Rh2As", "space_group": "Fm-3m", "share_of_atoms": 0.286, "formation_energy_eV_per_atom": -0.525, "structure_is_from": "the Materials Project"}, {"formula": "RhBi2", "space_group": "P2_1/c", "share_of_atoms": 0.143, "formation_energy_eV_per_atom": -0.22, "structure_is_from": "the Materials Project"}], "energy_above_that_mixture_meV_per_atom": 81}, "structure": {"cell": {"a": 6.637, "b": 6.827, "c": 6.773, "beta": 112.71}, "sites": [["Rh", "2a", 0, 0, 0], ["Rh", "4e", 0.3137, 0.0323, 0.7999], ["Bi", "4e", 0.1433, 0.6524, 0.9009], ["As", "4e", 0.3603, 0.1566, 0.1518]], "relaxed_in": "r²SCAN", "before_relaxation": {"source": "a calculated one from the Alexandria database", "space_group": "P2_1/c", "cell": {"a": 6.672, "b": 6.878, "c": 6.843, "beta": 112.65}, "sites": [["Rh", "2a", 0, 0, 0], ["Rh", "4e", 0.3128, 0.0332, 0.8007], ["Bi", "4e", 0.1464, 0.6522, 0.9016], ["As", "4e", 0.3608, 0.1564, 0.1535]]}}, "notes_on_the_results": {"notes": ["Through its 2 As, Rh1 shares corners with 6 Rh (Rh–As–Rh 73 to 120°) and 6 Bi. Through its 3 As, Rh2 shares an edge with 1 Rh, and corners with 7 Rh (Rh–As–Rh 73 to 136°) and 9 Bi. Through its 3 As, Bi shares an edge with 1 Bi, and corners with 12 Rh and 4 Bi (Bi–As–Bi 73 to 130°).", "No lower state came from starting with parallel or opposed spins."]}, "run_times": {"relaxation_and_ground_state": ["The learned potential PET-MAD, first guess at the structure, which DFT may not use (14 atoms): 12 s on 4 vCPUs (AMD EPYC).", "r²SCAN single point, 3 runs (14 atoms): from 11 s (36 k-points, spin-polarised) to 29 s (144 k-points, light settings) on 4 vCPUs, summing to 51 s.", "r²SCAN single point, 10 runs: from 9 s (14 atoms, 336 k-points) to 26 s (28 atoms, 72 k-points, spin-polarised, light settings) on 16 vCPUs, summing to 2.6 min.", "r²SCAN relaxation (14 atoms, 150 k-points, 5 steps): 14 s on 16 vCPUs (Intel Xeon).", "r²SCAN single point with band energies (14 atoms, 168 k-points, bands at 255 k-points): 18 s on 16 vCPUs (Intel Xeon).", "r²SCAN single point with density of states (14 atoms, 72 k-points, 576-point k-mesh for the density of states): 18 s on 16 vCPUs (Intel Xeon).", "r²SCAN+SOC single point with density of states (14 atoms, 72 k-points, 576-point k-mesh for the density of states): 37 s on 16 vCPUs (AMD EPYC).", "Together these used 69 vCPU-minutes."]}}